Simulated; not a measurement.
{"formula": "Cs2Au2Hg", "space_group": "C2/c", "property": "spin–orbit splittings at the band edges", "method": {"name": "r²SCAN with spin–orbit coupling", "program": "dft", "known_error": "In our tests on 11 semiconductors with no atom heavier than tellurium, r²SCAN's split-off energies were typically 5% under the measured ones (in Carrier and Wei, arXiv:cond-mat/0403409), while its gaps are usually too narrow, and its spin splittings have had only one test against measurement (Sakano et al., arXiv:1205.3005)."}, "notes": ["The bands, and so the gap, were made self-consistent with spin–orbit coupling, with no atom moved.", "The crystal has an inversion, which with time reversal keeps every level twofold, so no band's spins are split.", "Coordinates of k are in the reciprocal axes of the conventional cell.", "The remaining notes are on the crystal's structure and ground state.", "In an intermetallic compound, boride, carbide or silicide of a transition metal, the gap in r²SCAN can be too wide as well as too narrow."], "values": {"r²SCAN_gap_without_the_coupling_eV": 0.22, "r²SCAN_gap_with_the_coupling_eV": 0.2, "valence_top_at": "zone-boundary point k = (1, 0, 0)", "conduction_bottom_at": "near k = (0.91, 0.27, 0.2)", "valence_spin_splitting_meV": 0, "valence_spin_splitting_coefficient_α_eV_Å": 0, "conduction_spin_splitting_meV": 0, "conduction_spin_splitting_coefficient_α_eV_Å": 0}, "structure": {"cell": {"a": 12.162, "b": 6.654, "c": 9.507, "beta": 108.49}, "sites": [["Cs", "8f", 0.1467, 0.1443, 0.14], ["Au", "8f", 0.1447, 0.3613, 0.478], ["Hg", "4e", 0, 0.6396, 0.25]], "relaxed_in": "r²SCAN", "starting_structure": "a calculated one from the Alexandria database"}, "ground_state": {"method": "r²SCAN", "program": "dft", "energy_above_hull_meV_per_atom": 23, "magnetic_order": "none"}, "notes_on_the_results": {"notes": ["Without the coupling, neither edge is a threefold level that lies clear of the other bands, so no split-off energy is given."]}, "run_times": {"this_property": ["r²SCAN+SOC single point with band energies (10 atoms, 48 k-points, with a search for the band edges over many further k-points): 14 s on 16 vCPUs (AMD EPYC)."]}}